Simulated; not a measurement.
{"series": "Ions by the loss of O2CH from Zn(O2CH)X, in the gas", "what_changes": "the ligand X", "about": "These values are gathered from the members' own records, and the series may have further members that aren't given here. A pair of members is compared in the methods that have both. The methods disagree on it if two put it in opposite orders, each by more than any stated margin, and it's otherwise too close to tell if one is within that margin. Signs are counted likewise. A percentage is null where the mean size is within the margin. Agreement between methods doesn't show that they're right.", "quantities": [{"quantity": "the threshold at 0 K of dissociative attachment, with the electron on what is lost, in eV", "methods_and_checks": ["A threshold is the least energy that an electron has to bring for the parts at rest, with no barrier or resonance calculated, and a negative one means that the step gives out energy. Single points in PySCF, in a triple-zeta basis with diffuse functions (quadruple zeta for CCSD(T)), on ωB97X-D3(BJ) structures, with a shared spin–orbit shift and, unless the value is vertical, zero-point energy. A member may never have been made. Each ion has the lowest form that any start reached. Other isomers weren't searched for, and may lie lower. Thresholds of attachment aren't checked against measurements."], "members": [{"member": "e⁻ + ZnMe(O2CH) → ZnMe + O2CH⁻ (X = Me)", "ωB97M-V": 1.18, "PBE0-D3(BJ)": 1.08, "r²SCAN-D4": 1.11, "B2GP-PLYP-D3(BJ)": 1.14, "CCSD(T)": 1.35}, {"member": "e⁻ + ZnCl(O2CH) → ZnCl + O2CH⁻ (X = Cl)", "ωB97M-V": 0.96, "PBE0-D3(BJ)": 0.86, "r²SCAN-D4": 0.9, "B2GP-PLYP-D3(BJ)": 0.92, "CCSD(T)": 1.17}, {"member": "e⁻ + Zn(O2CH)2 → Zn(O2CH) + O2CH⁻ (X = O2CH, formato)", "ωB97M-V": 1.05, "PBE0-D3(BJ)": 0.95, "r²SCAN-D4": 0.97, "B2GP-PLYP-D3(BJ)": 1.0, "CCSD(T)": 1.24}], "agreement": {"margin": 0.05, "all methods": {"on_each_member's_sign": {"agree": 3, "disagree": 0}, "on_each_pair's_order": {"agree": 3, "disagree": 0}}, "PBE0-D3(BJ) against ωB97M-V": {"on_each_member's_sign": {"agree": 3, "disagree": 0}, "on_each_pair's_order": {"agree": 3, "disagree": 0}, "mean_difference": -0.1, "mean_absolute_difference_as_percent_of_the_mean_size": 9.4, "mean_absolute_difference_in_changes_between_members_as_percent_of_their_mean_size": 0.0}, "r²SCAN-D4 against ωB97M-V": {"on_each_member's_sign": {"agree": 3, "disagree": 0}, "on_each_pair's_order": {"agree": 3, "disagree": 0}, "mean_difference": -0.07, "mean_absolute_difference_as_percent_of_the_mean_size": 6.6, "mean_absolute_difference_in_changes_between_members_as_percent_of_their_mean_size": 9.1}, "B2GP-PLYP-D3(BJ) against ωB97M-V": {"on_each_member's_sign": {"agree": 3, "disagree": 0}, "on_each_pair's_order": {"agree": 3, "disagree": 0}, "mean_difference": -0.0433, "mean_absolute_difference_as_percent_of_the_mean_size": 4.1, "mean_absolute_difference_in_changes_between_members_as_percent_of_their_mean_size": 4.5}, "CCSD(T) against ωB97M-V": {"on_each_member's_sign": {"agree": 3, "disagree": 0}, "on_each_pair's_order": {"agree": 3, "disagree": 0}, "mean_difference": 0.19, "mean_absolute_difference_as_percent_of_the_mean_size": 17.9, "mean_absolute_difference_in_changes_between_members_as_percent_of_their_mean_size": 18.2}}}, {"quantity": "the threshold at 0 K of dissociative ionisation, in eV", "methods_and_checks": ["A threshold is the least energy that an electron has to bring for the parts at rest, with no barrier or resonance calculated, and a negative one means that the step gives out energy. Single points in PySCF, in a triple-zeta basis with diffuse functions (quadruple zeta for CCSD(T)), on ωB97X-D3(BJ) structures, with a shared spin–orbit shift and, unless the value is vertical, zero-point energy. A member may never have been made. Each ion has the lowest form that any start reached. Other isomers weren't searched for, and may lie lower. The check that follows covers only the members that are marked as within it. On 16 measured thresholds of dissociative ionisation (of halomethanes, three hydrides and three carbonyls), ωB97M-V is off by a mean of 0.25 eV (2.1%), which passes the limit of 3% that was set beforehand, as do its trends."], "members": [{"member": "e⁻ + ZnMe(O2CH) → ZnMe⁺ + O2CH + 2 e⁻ (X = Me)", "ωB97M-V": 11.93, "PBE0-D3(BJ)": 11.72, "r²SCAN-D4": 11.76, "B2GP-PLYP-D3(BJ)": 11.99, "CCSD(T)": 12.16}, {"member": "e⁻ + ZnCl(O2CH) → ZnCl⁺ + O2CH + 2 e⁻ (X = Cl)", "ωB97M-V": 13.33, "PBE0-D3(BJ)": 13.17, "r²SCAN-D4": 13.23, "B2GP-PLYP-D3(BJ)": 13.45, "CCSD(T)": 13.61}, {"member": "e⁻ + Zn(O2CH)2 → Zn(O2CH)⁺ + O2CH + 2 e⁻ (X = O2CH, formato)", "ωB97M-V": 12.8, "PBE0-D3(BJ)": 12.61, "r²SCAN-D4": 12.61, "B2GP-PLYP-D3(BJ)": 12.9, "CCSD(T)": 13.03}], "agreement": {"margin": 0.05, "all methods": {"on_each_member's_sign": {"agree": 3, "disagree": 0}, "on_each_pair's_order": {"agree": 3, "disagree": 0}}, "PBE0-D3(BJ) against ωB97M-V": {"on_each_member's_sign": {"agree": 3, "disagree": 0}, "on_each_pair's_order": {"agree": 3, "disagree": 0}, "mean_difference": -0.187, "mean_absolute_difference_as_percent_of_the_mean_size": 1.5, "mean_absolute_difference_in_changes_between_members_as_percent_of_their_mean_size": 3.6}, "r²SCAN-D4 against ωB97M-V": {"on_each_member's_sign": {"agree": 3, "disagree": 0}, "on_each_pair's_order": {"agree": 3, "disagree": 0}, "mean_difference": -0.153, "mean_absolute_difference_as_percent_of_the_mean_size": 1.2, "mean_absolute_difference_in_changes_between_members_as_percent_of_their_mean_size": 6.4}, "B2GP-PLYP-D3(BJ) against ωB97M-V": {"on_each_member's_sign": {"agree": 3, "disagree": 0}, "on_each_pair's_order": {"agree": 3, "disagree": 0}, "mean_difference": 0.0933, "mean_absolute_difference_as_percent_of_the_mean_size": 0.7, "mean_absolute_difference_in_changes_between_members_as_percent_of_their_mean_size": 4.3}, "CCSD(T) against ωB97M-V": {"on_each_member's_sign": {"agree": 3, "disagree": 0}, "on_each_pair's_order": {"agree": 3, "disagree": 0}, "mean_difference": 0.247, "mean_absolute_difference_as_percent_of_the_mean_size": 1.9, "mean_absolute_difference_in_changes_between_members_as_percent_of_their_mean_size": 3.6}}}, {"quantity": "the threshold at 0 K of dissociative attachment, with the electron on what remains, in eV", "methods_and_checks": ["A threshold is the least energy that an electron has to bring for the parts at rest, with no barrier or resonance calculated, and a negative one means that the step gives out energy. Single points in PySCF, in a triple-zeta basis with diffuse functions (quadruple zeta for CCSD(T)), on ωB97X-D3(BJ) structures, with a shared spin–orbit shift and, unless the value is vertical, zero-point energy. A member may never have been made. Each ion has the lowest form that any start reached. Other isomers weren't searched for, and may lie lower. Thresholds of attachment aren't checked against measurements."], "members": [{"member": "e⁻ + ZnMe(O2CH) → ZnMe⁻ + O2CH (X = Me)", "ωB97M-V": 3.87, "PBE0-D3(BJ)": 3.67, "r²SCAN-D4": 3.59, "B2GP-PLYP-D3(BJ)": 3.99, "CCSD(T)": 4.07}, {"member": "e⁻ + ZnCl(O2CH) → ZnCl⁻ + O2CH (X = Cl)", "ωB97M-V": 2.3, "PBE0-D3(BJ)": 2.14, "r²SCAN-D4": 2.06, "B2GP-PLYP-D3(BJ)": 2.43, "CCSD(T)": 2.59}, {"member": "e⁻ + Zn(O2CH)2 → Zn(O2CH)⁻ (rearranged) + O2CH (X = O2CH, formato)", "note": "Zn(O2CH)⁻ has 1 stretched or broken Zn–O bond (3.23 Å). So this value isn't comparable with an intact ion's.", "ωB97M-V": 2.58, "PBE0-D3(BJ)": 2.39, "r²SCAN-D4": 2.34, "B2GP-PLYP-D3(BJ)": 2.67, "CCSD(T)": 2.91}], "agreement": {"margin": 0.05, "all methods": {"on_each_member's_sign": {"agree": 3, "disagree": 0}, "on_each_pair's_order": {"agree": 3, "disagree": 0}}, "PBE0-D3(BJ) against ωB97M-V": {"on_each_member's_sign": {"agree": 3, "disagree": 0}, "on_each_pair's_order": {"agree": 3, "disagree": 0}, "mean_difference": -0.183, "mean_absolute_difference_as_percent_of_the_mean_size": 6.3, "mean_absolute_difference_in_changes_between_members_as_percent_of_their_mean_size": 2.5}, "r²SCAN-D4 against ωB97M-V": {"on_each_member's_sign": {"agree": 3, "disagree": 0}, "on_each_pair's_order": {"agree": 3, "disagree": 0}, "mean_difference": -0.253, "mean_absolute_difference_as_percent_of_the_mean_size": 8.7, "mean_absolute_difference_in_changes_between_members_as_percent_of_their_mean_size": 2.5}, "B2GP-PLYP-D3(BJ) against ωB97M-V": {"on_each_member's_sign": {"agree": 3, "disagree": 0}, "on_each_pair's_order": {"agree": 3, "disagree": 0}, "mean_difference": 0.113, "mean_absolute_difference_as_percent_of_the_mean_size": 3.9, "mean_absolute_difference_in_changes_between_members_as_percent_of_their_mean_size": 2.5}, "CCSD(T) against ωB97M-V": {"on_each_member's_sign": {"agree": 3, "disagree": 0}, "on_each_pair's_order": {"agree": 3, "disagree": 0}, "mean_difference": 0.273, "mean_absolute_difference_as_percent_of_the_mean_size": 9.4, "mean_absolute_difference_in_changes_between_members_as_percent_of_their_mean_size": 8.3}}}]}